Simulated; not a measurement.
{"formula": "EuPuF6", "space_group": "Fm-3m", "property": "band gap", "method": {"name": "HSE06, without phonons or spin–orbit coupling", "program": "dft", "known_error": "We have no test on such magnets, and in our tests on four magnetic dioxides of actinides HSE06 missed the measured gap by 0.3 eV on average."}, "notes": ["HSE06 with spin–orbit coupling isn't set up here for magnets.", "Spin–orbit coupling, which is left out, splits a partly filled f shell, and may change this gap markedly.", "The remaining notes are on the crystal's structure and ground state.", "r²SCAN can make the volume of a compound of divalent Eu 5% too small. It also binds trivalent Eu too weakly, by about 0.6 eV for each Eu atom beyond its usual error, in our test against measurement.", "A partly filled 5f shell has several states in r²SCAN, and a calculation can end in one that is up to 0.1 eV per atom above the lowest, with another gap and another ranking of the magnetic orders.", "r²SCAN can give a metal moments that are too large, or that the real one lacks, and can choose the wrong order."], "caution": "The crystal's structure or ground state is in some doubt; see the notes after the results.", "values": {"band_gap_eV": 0.18, "gap_type": "direct", "valence_top_at": "L", "conduction_bottom_at": "L", "least_direct_gap_eV": 0.18, "band_gap_with_spin_orbit_eV": null}, "structure": {"cell": {"a": 9.086}, "sites": [["Eu", "4a", 0, 0, 0], ["Pu", "4b", 0.5, 0.5, 0.5], ["F", "24e", 0.2551, 0, 0]], "relaxed_in": "r²SCAN", "starting_structure": "a calculated one from the Alexandria database"}, "ground_state": {"method": "r²SCAN", "program": "dft", "energy_above_hull_meV_per_atom": 112, "band_gap_eV": 0.0, "band_gap_with_spin_orbit_eV": 0.0, "magnetic_order": "ferromagnetic", "kind_of_order_is_decided_in_this_method": false}, "notes_on_the_results": {"notes": ["Both edges belong to the majority spin.", "The valence bands are as high at W, to within 0.01 eV.", "HSE06 was started in more than one way, since it can stay in whichever state of an open shell it begins with.", "The run that is given began from a filling of the orbitals that a search in PBEsol+U had found, with a U on the d or f orbitals in its semilocal first stage alone.", "It ends 4.9 meV per atom below the state that HSE06 reaches from r²SCAN's moments alone, on the same structure.", "Its orbitals have less symmetry than the structure, which wasn't relaxed in that state.", "A distortion would probably widen the gap, and an edge may lie at only some of the k-points that the structure makes equivalent.", "The remaining notes are on the crystal's structure and ground state.", "The ground state's moments on plutonium are the spins alone, without the orbital moments that spin–orbit coupling brings. The real moments on plutonium, and their order, may be quite different, or they may vanish.", "Its Eu has a moment of about 6 μB, which marks it as trivalent, or nearly so. The real trivalent ion has no moment in its ground state, since its orbital moment, which is left out here, cancels its spin. r²SCAN also puts its one empty majority-spin 4f level at or just above the Fermi level, which closes any real gap or makes it far too narrow.", "The magnetic order is undecided, since the lowest states are too close to rank with confidence.", "A distortion to a lower symmetry strains the crystal by up to 2.6% and shifts atoms by up to 0.03 Å, which is averaged out in the structure that is given.", "r²SCAN puts europium's filled 4f states too high, which often closes a gap, and then makes its magnetic order unreliable. In that functional the crystal's electrons nearly fill whole bands, so the real one may well be a semiconductor. r²SCAN puts the filled 5f levels of plutonium too high and the empty ones too low, which can close a gap, and then makes its magnetic order unreliable. Such salts are usually insulators, so the real crystal may well have a gap."]}, "run_times": {"this_property": ["HSE06 single point with band energies, 4 runs (8 atoms, 75 k-points, spin-polarised): from 13 min (bands at 11 k-points) to 24 min (bands at 5 k-points) on 16 vCPUs (Intel Xeon), summing to 63 min.", "PBEsol+U single point, 3 runs (8 atoms, 16 k-points, spin-polarised): 13 to 34 s each on 4 vCPUs (Intel Xeon), summing to 66 s.", "PBEsol+U search for the lowest filling of the orbitals (8 atoms, 16 k-points, spin-polarised, light settings): 2.7 min on 4 vCPUs (Intel Xeon).", "Together these used 17 vCPU-hours."]}}